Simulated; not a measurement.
{"formula": "NbP2S8", "space_group": "P-4n2", "property": "lattice thermal conductivity", "of": {"temperature_K": 300}, "method": {"name": "the phonons' Boltzmann equation with three-phonon, four-phonon and isotope scattering, and wave-like tunnelling between branches, on forces from r²SCAN", "program": "The DFT code, phono3py 4.13 and FourPhonon 1.3, with our own scripts for the force constants", "known_error": "In our test of r²SCAN near 300 K on 44 crystals that are bonded in three dimensions, it lay typically 13% above single crystals' measured values and 50% above polycrystals', and one in ten was off by a factor of 2."}, "notes": ["The conductivity is a mean over directions, for the perfect lattice as it is at 0 K, whether or not that survives to this temperature.", "The force constants were fitted to the forces in 36 randomly displaced supercells, with Born charges found by perturbation theory with r²SCAN.", "The strongest bonds set the cubic forces' share, which says little of a loosely held atom.", "The carriers' medians are weighted by the heat that each mode carries, and that of the free path needn't be the product of the other two. These medians follow whichever modes still carry the heat, so more scattering can raise them.", "The carriers' speed along a direction is only its part that way, and the figures that name no direction are of the mean.", "Branches are counted from the lowest at each wavevector.", "The phonons' mesh has 63 wavevectors, and a listed mode's share of the heat is that of all its equivalent wavevectors together. The modes nearest Γ also stand for the longer waves that the mesh misses, so their shares, and those of the lowest frequencies, depend on the mesh.", "Tunnelling between branches is in the conductivity, and is left out of the shares of the heat and of the medians.", "An element's sites are numbered in the order in which the structure lists them.", "Wavevectors q are in the reciprocal axes of the conventional cell.", "The remaining notes are on the crystal's structure and ground state.", "The gap in r²SCAN is typically 20 to 30% too narrow, by our tests."], "caution": "The crystal's structure or ground state is in some doubt; see the notes after the results.", "structure": {"cell": {"a": 12.155, "c": 7.579}, "sites": [["Nb", "4f", 0.0832, 0.4168, 0.25], ["P", "8i", 0.075, 0.1737, 0.0746], ["S", "8i", 0.0095, 0.7762, 0.2863], ["S", "8i", 0.0214, 0.8537, 0.8456], ["S", "8i", 0.0582, 0.5591, 0.4868], ["S", "8i", 0.1843, 0.2874, 0.0089]], "relaxed_in": "r²SCAN", "starting_structure": "a measured one from the Crystallography Open Database"}, "values": {"conductivity_W_per_m_K": 1.8, "conductivity_by_axis_W_per_m_K": {"a": 2.3, "b": 2.3, "c": 0.83}, "isotopically_pure_conductivity_W_per_m_K": 1.8, "conductivity_in_100_nm_grains_W_per_m_K": 1.2, "conductivity_by_axis_within_one_100_nm_grain_W_per_m_K": {"a": 1.5, "b": 1.5, "c": 0.56}, "frequency_below_which_heat_is_carried_in_100_nm_grains_cm-1": {"50%": 40, "90%": 111}, "percent_of_heat_by_the_lowest_three_branches_in_100_nm_grains": 35, "lattice_thermal_diffusivity_mm2_per_s": 1.3, "isochoric_heat_capacity_MJ_per_m3_K": 1.36, "heat_carriers": {"median_free_path_nm": 47, "median_speed_km_per_s": 1.5, "median_lifetime_ps": 24, "percent_of_heat_capacity_that_carries_half_the_heat": 0.66}, "heat_carriers_along_the_best_direction": {"median_speed_km_per_s": 1.5, "median_lifetime_ps": 24, "percent_of_heat_capacity_that_carries_half_the_heat": 0.32}, "heat_carriers_along_the_worst_direction": {"median_speed_km_per_s": 0.97, "median_lifetime_ps": 30, "percent_of_heat_capacity_that_carries_half_the_heat": 0.32}, "frequency_below_which_heat_is_carried_cm-1": {"50%": 38, "90%": 86}, "percent_of_heat_by_frequency_cm-1": {"0 to 20": 27, "20 to 40": 47, "40 to 60": 8, "60 to 80": 4, "80 to 100": 6, "100 to 120": 3, "120 to 140": 1, "over 140": 4}, "percent_of_heat_by_branch": {"1": 21, "2": 13, "3": 6, "4": 2, "5": 32, "6": 5, "7 to 132": 20}, "modes_that_carry_the_most_heat": [{"branch": 5, "at": "q = (1/3, 0, 1/7)", "equivalent_wavevectors": 8, "frequency_cm-1": 40, "speed_km_per_s": 3.3, "lifetime_ps": 25, "percent_of_heat": 13.3}, {"branch": 5, "at": "q = (1/3, 0, 0)", "equivalent_wavevectors": 4, "frequency_cm-1": 39, "speed_km_per_s": 3.6, "lifetime_ps": 24, "percent_of_heat": 10.0}, {"branch": 1, "at": "q = (1/3, 0, 0)", "equivalent_wavevectors": 4, "frequency_cm-1": 12, "speed_km_per_s": 1.8, "lifetime_ps": 62, "percent_of_heat": 7.1}, {"branch": 5, "at": "q = (1/3, 1/3, 1/7)", "equivalent_wavevectors": 8, "frequency_cm-1": 40, "speed_km_per_s": 2.2, "lifetime_ps": 21, "percent_of_heat": 4.5}, {"branch": 2, "at": "q = (1/3, 0, 0)", "equivalent_wavevectors": 4, "frequency_cm-1": 19, "speed_km_per_s": 1.4, "lifetime_ps": 58, "percent_of_heat": 3.9}, {"branch": 2, "at": "q = (1/3, 0, 1/7)", "equivalent_wavevectors": 8, "frequency_cm-1": 19, "speed_km_per_s": 1.2, "lifetime_ps": 54, "percent_of_heat": 3.9}, {"branch": 5, "at": "q = (1/3, 1/3, 0)", "equivalent_wavevectors": 4, "frequency_cm-1": 39, "speed_km_per_s": 2.6, "lifetime_ps": 20, "percent_of_heat": 3.3}, {"branch": 1, "at": "q = (1/3, 1/3, 1/7)", "equivalent_wavevectors": 8, "frequency_cm-1": 22, "speed_km_per_s": 1.5, "lifetime_ps": 32, "percent_of_heat": 3.1}], "heat_capacity_weighted_anharmonic_linewidth_percent_of_frequency": 1.2, "cubic_forces_at_classical_thermal_displacements_percent_of_harmonic": 16, "four_phonon_percent_of_heat_carrying_phonons_scattering": 12, "tunnelling_percent_of_conductivity": 13}, "ground_state": {"method": "r²SCAN", "program": "dft", "energy_above_hull_meV_per_atom": 0, "magnetic_order": "none"}, "notes_on_the_results": {"notes": ["The conductivity would be 13% higher without four-phonon scattering, and 1% higher in the relaxation-time approximation.", "Our own correction for the longest sound waves, which phono3py's mesh samples poorly, gives 20% of the conductivity.", "The grains' walls are taken to scatter every phonon. The conductivity in grains includes 0.23 W/(m K) of tunnelling, which was calculated again with the walls' scattering added to the modes' widths. The values by axis within one grain include tunnelling.", "Tunnelling isn't calculated again for the mean values without four-phonon scattering and with one isotope of each element, but is held at 0.23 W/(m K).", "By the fitted force constants, the lowest optical mode at Γ is 25 cm⁻¹, with 72% of its kinetic energy on S (21% on S4 and 20% on S3), 16% on Nb and 12% on P; and the lowest mode of the waves that double the cell, at Z, is 18 cm⁻¹, moving the atoms mostly perpendicular to c, with 67% of its kinetic energy on S (25% on S3 and 17% on S1), 21% on Nb and 13% on P. Under 40 cm⁻¹ the fit can be off by tens of cm⁻¹, and can hide a weak instability. A mode can be low because its atoms are heavy, so these shares needn't show which atom is held most loosely.", "A separate calculation of its harmonic spectrum, by frozen waves, found no imaginary mode at its own wavevectors.", "The remaining notes are on the crystal's structure and ground state.", "Its volume ends 7% larger than in the measured structure from which it began, which is beyond the usual error."]}, "run_times": {"this_property": ["Drawing of randomly displaced supercells: 2 s on 4 vCPUs (AMD EPYC).", "r²SCAN single point, 40 runs: from 14 s (176 atoms, 1 k-point) to 2.5 min (220 atoms, 2×2×2 k-mesh) on 16 vCPUs (AMD EPYC), summing to 25 min.", "r²SCAN DFPT permittivity and Born charges with their ground state (44 atoms, 16 k-points, further k-points of its own for the field's response): 37 s on 16 vCPUs (AMD EPYC).", "phono3py and FourPhonon, phonon Boltzmann transport with three-phonon scattering and randomly sampled four-phonon processes, after a fit of force constants to given forces (44 atoms, 63 three-phonon q-points): 4.0 min on 16 vCPUs (Intel Xeon).", "Together these used 8.0 vCPU-hours."]}}